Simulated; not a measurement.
{"title": "Dissociative adsorption, on bare Cu₂O(111): SiH₃(NiPr₂) dissociates at its bond to NiPr₂", "sort": "dissociative adsorption", "process": "Steps of this sort occur in chemical vapour and atomic layer deposition. These molecules and this surface are one of many combinations that were calculated for comparison, and need not be a working process.", "equation": "SiH₃(NiPr₂) → SiH₃* + NiPr₂*", "notation": "A star marks what is bound to the surface. NiPr₂ is diisopropylamido.", "surface": "bare Cu₂O(111)", "molecules": ["SiH₃(NiPr₂), (diisopropylamino)silane (DIPAS)"], "series": [{"series": "on several surfaces: SiH₃(NiPr₂) dissociates at its bond to NiPr₂", "what_changes": "the surface", "here": "bare Cu₂O(111)"}], "method": {"slab": "The slab was cut from the bulk crystal, with 4 trilayers, of which the lowest 2 are held. Its back is bare and relaxed. The cell has r²SCAN+rVV10's own lattice constants. This is the stoichiometric face, whose singly bonded Cu have sunk sideways, 1.6 Å from their sites, and move easily. A face without them may be more stable, and wasn't tried. For this record DFT relaxed all but the 48 held atoms of the slab's 96 (Cu₆₄O₃₂), in a periodic cell of 11.96 by 11.96 Å at 120° (1.24 nm²) that is 27.5 Å high. Any DFT that went into making the slab beforehand, as for its lattice constants, was done in our DFT code, another plane-wave PAW code.", "dft": "Plane-wave PAW DFT in VASP 6.6.1, with a cutoff of 500 eV, the Γ point alone, Gaussian smearing of 0.01 eV and a dipole correction. Each gas is one molecule in a box, at the same cutoff. The PAW datasets are VASP's C_GW_new, Cu_GW, H_GW, N_GW_new, O_GW_new and Si, whose projectors are applied in real space on slabs. Structures were converged on r²SCAN+rVV10's own forces, to 0.03 eV/Å unless a doubt says otherwise, by our optimiser, in which a learned potential only chooses the next point. Each energy is then a single point from a fresh start, with its total moment held at a whole number. Where a closed shell on a slab had orbitals that polarise easily, or a narrow gap, a start with opposed moments was tried too, and a triplet if that won, if the gap was narrow or, in r²SCAN+rVV10, if one atom had filled and empty levels close together. A molecule with a small gap was tried at other total moments. Other methods began from r²SCAN+rVV10's moments, and on a slab kept an open shell's total. The lowest state is given, and that search can miss a lower one. The values in HSE06-D3(BJ), rev-vdW-DF2 and RPBE are such single points on r²SCAN+rVV10's structures, and not those methods' own minima or saddles. RPBE has no dispersion term, so can put a state that dispersion binds, as it does a large adsorbed molecule, far too high. Short launches in RPBE start each run, seed its spins, and print the charges of r²SCAN+rVV10's orbitals, which they then hold still. Their energies and forces, of which VASP can warn, aren't used.", "search": "Paths were searched with the potential PET-MAD (PET-MAD-S 1.6, learned from r²SCAN without spin), with D3(BJ) added. From 8 choices of reacting atoms it relaxed 224 poses with the bonds half made, tried to climb from 43 of them to saddles, and drove the bonds from 20 other starts, and found 15 paths, repeats included. The choices were of these sorts: with the molecule's Si brought to an O atom bonded to three Cu, and its N to a Cu atom bonded to three Cu and one O; with the molecule's Si brought to an O atom bonded to four Cu, and its N to a Cu atom bonded to three Cu and one O. A second learned potential made 182 further searches for saddles and relaxed 200 poses of the adsorbed gas. 9 of the lowest paths were then tried in DFT. The record gives one that runs downhill from the gas if there is one, and otherwise the lowest, preferring those without side reactions. Each saddle has a negative curvature in DFT, and was followed down on both sides. A lower path, or another reaction altogether, may exist. Any barrier between the gas and the path's start wasn't searched for in DFT.", "zero_point_terms": "They are harmonic, from the vibrations of 16 atoms at and around the reacting bonds, with all the others held. Each is for r²SCAN+rVV10's own states, and needn't suit a method whose value is between others. None is given for a value whose free molecule isn't wholly among those atoms. DFT's are from central differences of 0.03 Å, which soften the turning of an X–H, so that a free H₂'s or HF's reads up to about 200i cm⁻¹. "}, "known_errors": ["This sort of step missed our check against measurements. Against 2 measured activation energies of water's and methanol's sticking on Si(001), with zero-point terms added, r²SCAN+rVV10 was off by 0.45 eV on average (123% of their mean size), and too low in each. On the same structures the error was 0.27 eV (74%) in HSE06-D3(BJ), 0.33 eV (92%) in rev-vdW-DF2, 0.15 eV (40%) in RPBE. An apparent activation energy of sticking is only a rough measure of the saddle's energy from the gas. No precursor was checked. These checks, and any counts of repeated searches, are from calculations in our DFT code, another code. On our DFT code's structures for 81 cases, VASP's barriers and energies differed from that code's by a mean 0.016 eV in r²SCAN+rVV10 (1.4% of their mean size), by 0.009 eV or less in HSE06-D3(BJ) and RPBE (under 1%), and by 0.031 eV in rev-vdW-DF2 (3%). In the 38 quickest of 64 cases that were repeated whole, r²SCAN+rVV10's values differed by a median 0.013 eV (1%). But three of those searches ended with another path or site, and had values up to fourfold, or 1.5 eV, apart.", "In 97 random steps of this kind, searched with one potential, a second search with twice the tries found a path more than 0.1 eV lower, or one with no barrier, in 16, where barriers averaged 0.9 eV. Three slower ones hadn't ended, and neither search can find a mechanism that wasn't among its routes.", "In our DFT code, a finer k-mesh moved barriers and reaction energies by under 0.01 eV on average (under 1%), and by 0.17 eV at most.", "Energies are electronic ones, extrapolated to no smearing, with no zero-point, thermal or entropy terms and no spin–orbit coupling. They hold for this slab and coverage, and the slab's size wasn't varied for this case."], "doubts": ["Some of these results are doubtful; see the notes after them."], "reacting_bonds": {"site_and_mechanism": "with the molecule's Si brought to an O atom bonded to three Cu, and its N to a Cu atom bonded to three Cu and one O", "bonds_to_form": ["Si97–O95", "N104–Cu78"], "bonds_to_break": ["Si97–N104"]}, "outcome": "Three saddles were found on the path.", "values": [{"quantity": "barrier", "definition": "The energy of saddle 3 less that of the adsorbed complex. It's the path's largest rise from a minimum to a later saddle. The path itself starts 0.52 eV above the latter, and no barrier between those two was calculated. In RPBE, another of the path's saddles or minima gives a larger value, which is the one given.", "eV": {"r²SCAN+rVV10": 0.91, "HSE06-D3(BJ)": 1.05, "rev-vdW-DF2": 1.01, "RPBE": 1.62}, "agreement": "The slab's 3 methods with dispersion span 0.14 eV, or 15% of r²SCAN+rVV10's value.", "zero_point_term_to_add_eV": {"r²SCAN+rVV10": -0.05}}, {"quantity": "saddle's energy from the gas", "definition": "The energy of saddle 3 less that of the reactants apart. It's negative where the saddle lies below the gas's level. In RPBE, another of the path's saddles or minima gives a larger value, which is the one given.", "eV": {"r²SCAN+rVV10": -0.5, "HSE06-D3(BJ)": -0.56, "rev-vdW-DF2": -0.19, "RPBE": 1.53}, "agreement": "The slab's 3 methods with dispersion agree on the sign, and span 0.37 eV, or 74% of r²SCAN+rVV10's value. RPBE, without dispersion, has the opposite sign to r²SCAN+rVV10."}, {"quantity": "reverse barrier", "definition": "The energy of saddle 1 less that of intermediate 1. It's the largest such rise on the way back from the path's end.", "eV": {"r²SCAN+rVV10": 0.72, "HSE06-D3(BJ)": 0.65, "rev-vdW-DF2": 0.73, "RPBE": 0.54}, "agreement": "The slab's 3 methods with dispersion span 0.08 eV, or 11% of r²SCAN+rVV10's value.", "zero_point_term_to_add_eV": {"r²SCAN+rVV10": -0.05}}, {"quantity": "adsorption energy", "definition": "The energy of the adsorbed complex less that of the reactants apart. It's negative where the gas binds, before it reacts. Only places near the reacting sites were searched.", "eV": {"r²SCAN+rVV10": -1.41, "HSE06-D3(BJ)": -1.6, "rev-vdW-DF2": -1.2, "RPBE": -0.1}, "agreement": "The slab's 3 methods with dispersion agree on the sign, and span 0.40 eV, or 28% of r²SCAN+rVV10's value. RPBE, without dispersion, has the same sign as r²SCAN+rVV10."}, {"quantity": "reaction energy", "definition": "The energy of the path's end less that of the reactants apart. It's negative where the step releases energy. The product is the minimum in which this path ends, and may not be the lowest.", "eV": {"r²SCAN+rVV10": -0.61, "HSE06-D3(BJ)": -0.62, "rev-vdW-DF2": -0.32, "RPBE": 1.36}, "agreement": "The slab's 3 methods with dispersion agree on the sign, and span 0.30 eV, or 49% of r²SCAN+rVV10's value. RPBE, without dispersion, has the opposite sign to r²SCAN+rVV10."}, {"quantity": "reaction energy to the lowest product found", "definition": "The same equation's energy, to the lowest product of a separate search over sites and conformers, which a learned potential proposed and DFT relaxed. No path to that product was calculated. This case's series take this value. Its route or site, before it relaxed: with the molecule's Si brought to an O atom bonded to three Cu, and its N to a Cu atom bonded to three Cu and one O. In it Cu78 is bonded to O70, N104, Cu86 and Cu90; O94 is bonded to Si97, Cu89 and Cu82; Si97 is bonded to H100, H99, H98, O94 and Cu79; N104 is bonded to C102, C105, Cu86 and Cu78. The surface has also rebuilt (Cu56–Cu77, Cu56–Cu92, O76–Cu77, Cu79–Cu83 and Cu86–Cu92 formed, and Cu62–Cu79, Cu77–Cu91, Cu79–Cu87 and Cu79–Cu89 parted), which the value includes.", "eV": {"r²SCAN+rVV10": -1.69, "HSE06-D3(BJ)": -2.03, "rev-vdW-DF2": -1.38, "RPBE": 0.2}, "agreement": "The slab's 3 methods with dispersion agree on the sign, and span 0.65 eV, or 38% of r²SCAN+rVV10's value. RPBE, without dispersion, has the opposite sign to r²SCAN+rVV10."}], "rate_constants": {"about": "log₁₀ of rates in s⁻¹ over one saddle at one site, by harmonic transition-state theory. Each takes its method's energies, and r²SCAN+rVV10's quantum vibrations of the atoms that the zero-point terms cover, with those under 50 cm⁻¹ raised to that. The spread is that of the methods with dispersion. It isn't the whole error, since tunnelling, other paths, anharmonic motion and the other atoms' entropy are left out. None is given where a barrier is too low for the theory, or from a molecule that the method binds by under 3kT. They haven't been checked against measurements, and aren't rates of growth or etching.", "tables": [{"of": "From the adsorbed complex over saddle 3. The molecule can desorb instead, so this doesn't rank gases by how readily they react. In RPBE another saddle or minimum gives a larger rise, so there the step is probably slower.", "rates": [{"celsius": 100, "log10_per_second": {"r²SCAN+rVV10": 1.0, "HSE06-D3(BJ)": -0.8, "rev-vdW-DF2": -0.3, "RPBE": -8.0}, "spread_in_decades": 1.8}, {"celsius": 200, "log10_per_second": {"r²SCAN+rVV10": 3.5, "HSE06-D3(BJ)": 2.1, "rev-vdW-DF2": 2.5, "RPBE": null}, "spread_in_decades": 1.4}, {"celsius": 300, "log10_per_second": {"r²SCAN+rVV10": 5.2, "HSE06-D3(BJ)": 4.0, "rev-vdW-DF2": 4.4, "RPBE": null}, "spread_in_decades": 1.2}, {"celsius": 400, "log10_per_second": {"r²SCAN+rVV10": 6.3, "HSE06-D3(BJ)": 5.3, "rev-vdW-DF2": 5.7, "RPBE": null}, "spread_in_decades": 1.0}]}]}, "notes": ["This or another case's search met a form of the surface 0.12 eV below the one that it began from, and energies count from the lower. A state that doesn't share that form may be too high by about as much.", "Where two minima follow each other on the path, the saddle between them wasn't located. They can differ in conformation or in bonding.", "HSE06-D3(BJ)'s exact exchange is on VASP's coarser grid (PRECFOCK = Fast). "], "states": {"about": "All of these are r²SCAN+rVV10's, unless a key names another method. An atom's number is its place in the cell, and a bonded neighbour is any atom within about 1.3 times the sum of the covalent radii, which at a saddle can be a mere contact. Energies count from the surface before the step, with any arriving gas far away. An imaginary wavenumber is from DFT's curvature along a direction that the optimiser's model gave, so its size is roughly a lower limit. Stiff vibrations are the harmonic ones above 1300 cm⁻¹, of the atoms around the reacting bonds alone. A slab's gap and edges are those of the whole thin slab at its k-points, surface states and underside included, so they aren't the material's own. Where a molecule has no bound empty level, its LUMO is a state of its box. The dipole is the whole cell's, and is positive where its positive end is on top. Bader's charges are from VASP's smooth valence density, in basins that critic2 found, and in tests lay up to 0.23 e from those of our DFT code (about 6% of Si's, and 10% of H's). ", "in_order": [{"state": "the surface before the step", "is": "a minimum", "bonded_neighbours_Å": {"Cu78": "O70 1.90, Cu83 2.41, Cu85 2.43, Cu63 2.49, Cu92 2.52", "O95": "Cu83 1.80, Cu87 1.80, Cu92 1.81"}, "bader_charges_e": {"Cu78": 0.33, "O95": -1.03}, "gap_eV": {"r²SCAN+rVV10": 0.85, "HSE06-D3(BJ)": 2.02}, "band_edges_from_the_vacuum_eV": {"r²SCAN+rVV10": {"highest_filled": -5.04, "lowest_empty": -4.19}, "HSE06-D3(BJ)": {"highest_filled": -5.65, "lowest_empty": -3.63}}, "dipole_e_Å": 0.13}, {"state": "the arriving gas", "is": "a molecule of SiC₆H₁₇N", "lengths_Å": {"Si97–N104": 1.72}, "stiff_vibrations_per_cm": [1367, 1401, 2144, 2209, 2221, 2992, 3025], "bonded_neighbours_Å": {"Si97": "H99 1.48, H100 1.48, H98 1.49, N104 1.72", "N104": "C102 1.47, C105 1.47, Si97 1.72"}, "bader_charges_e": {"Si97": 2.74, "N104": -1.56}, "homo_lumo_gap_eV": {"r²SCAN+rVV10": 4.94, "HSE06-D3(BJ)": 5.33}}, {"state": "the adsorbed complex", "is": "a minimum off the path, the lowest that was found with the gas whole, which may lie at another site", "energy_eV": -1.41, "lengths_Å": {"Si97–N104": 1.7, "H100–Cu79": 1.54, "Si97–Cu79": 2.57}, "stiff_vibrations_per_cm": [1365, 1378, 1404, 1777, 2178, 2259, 2968, 3041], "bonded_neighbours_Å": {"Cu79": "H100 1.54, O71 1.87, Si97 2.57, Cu87 2.65, Cu82 2.68, Cu89 2.69", "Si97": "H99 1.48, H98 1.49, H100 1.61, N104 1.70, Cu79 2.57", "H100": "Cu79 1.54, Si97 1.61", "N104": "C102 1.48, C105 1.48, Si97 1.70"}, "bader_charges_e": {"Cu79": 0.42, "Si97": 2.67, "H100": -0.56, "N104": -1.56, "sum over the atoms from the gas": 0.13}, "gap_eV": {"r²SCAN+rVV10": 0.9, "HSE06-D3(BJ)": 2.07}, "dipole_e_Å": 0.67, "other_bonds_since_the_reactants": "Cu79–Si97 and Cu79–H100 formed"}, {"state": "the path's start", "is": "a minimum", "energy_eV": -0.89, "lengths_Å": {"Si97–O95": 3.78, "N104–Cu78": 3.73, "Si97–N104": 1.74}, "other_bonds_since_the_reactants": "Cu59–Cu80, Cu60–Cu79, Cu77–Cu89, Cu78–Cu86, Cu78–H115, Cu79–Cu88 and Cu80–Cu87 formed, and Cu77–Cu91, Cu78–Cu85, Cu79–Cu87 and Cu80–Cu88 parted"}, {"state": "saddle 1", "is": "a saddle", "energy_eV": -0.56, "lengths_Å": {"Si97–O95": 3.28, "N104–Cu78": 2.83, "Si97–N104": 1.75}, "angles_deg": {"N104–Si97–O95": 89, "Si97–N104–Cu78": 113}, "stiff_vibrations_per_cm": [1352, 1394, 2165, 2198, 2275, 2536, 3035], "bonded_neighbours_Å": {"Cu78": "O70 1.93, Cu83 2.47, Cu92 2.54, Cu86 2.62, Cu63 2.66", "O95": "Cu87 1.79, Cu92 1.81, Cu83 1.81", "Si97": "H99 1.47, H98 1.48, H100 1.49, N104 1.75", "N104": "C102 1.49, C105 1.49, Si97 1.75"}, "bader_charges_e": {"Cu78": 0.45, "O95": -1.03, "Si97": 2.73, "N104": -1.5, "sum over the atoms from the gas": 0.0}, "gap_eV": {"r²SCAN+rVV10": 0.88, "HSE06-D3(BJ)": 2.04}, "dipole_e_Å": 0.44, "other_bonds_since_the_reactants": "Cu59–Cu80, Cu60–Cu79, Cu61–Cu90, Cu77–Cu89, Cu78–Cu86, Cu79–Cu88 and Cu80–Cu87 formed, and Cu77–Cu91, Cu78–Cu85, Cu79–Cu87 and Cu80–Cu88 parted"}, {"state": "intermediate 1", "is": "a minimum", "energy_eV": -1.28, "lengths_Å": {"Si97–O95": 4.0, "N104–Cu78": 2.04, "Si97–N104": 1.8}, "bonded_neighbours_Å": {"Cu78": "O70 1.91, N104 2.04, Cu85 2.73, Cu82 2.81, Cu90 2.81", "O95": "Cu87 1.79, Cu92 1.82, Cu83 1.82", "Si97": "H99 1.48, H98 1.48, H100 1.49, N104 1.80", "N104": "C102 1.52, C105 1.53, Si97 1.80, Cu78 2.04"}, "bader_charges_e": {"Cu78": 0.53, "O95": -1.04, "Si97": 2.68, "N104": -1.4, "sum over the atoms from the gas": 0.1}, "gap_eV": {"r²SCAN+rVV10": 0.89, "HSE06-D3(BJ)": 2.05}, "dipole_e_Å": 0.85, "other_bonds_since_the_reactants": "Cu59–Cu80, Cu61–Cu90, Cu78–Cu82, Cu80–Cu87 and Cu80–Cu92 formed, and Cu63–Cu78, Cu78–Cu83, Cu78–Cu92, Cu80–Cu88 and Cu80–Cu90 parted"}, {"state": "intermediate 2", "is": "a minimum", "energy_eV": -1.13, "lengths_Å": {"Si97–O95": 3.0, "N104–Cu78": 2.04, "Si97–N104": 1.8}, "other_bonds_since_the_reactants": "Cu59–Cu80, Cu60–Cu79, Cu61–Cu90, Cu63–Cu83, Cu77–Cu81, Cu77–Cu89, Cu78–Cu86, Cu79–Cu88 and 1 more formed, and Cu63–Cu78, Cu64–Cu77, Cu77–Cu84, Cu77–Cu91, Cu78–Cu85, Cu79–Cu87 and Cu80–Cu88 parted"}, {"state": "saddle 2", "is": "a saddle", "energy_eV": -0.6, "lengths_Å": {"Si97–O95": 1.84, "N104–Cu78": 1.98, "Si97–N104": 1.99}, "angles_deg": {"N104–Si97–O95": 88, "Si97–N104–Cu78": 112}, "stiff_vibrations_per_cm": [1355, 1371, 1786, 2101, 2163, 2925, 2992], "bonded_neighbours_Å": {"Cu78": "O70 1.90, N104 1.98, Cu92 2.56, Cu83 2.60, Cu63 2.82", "O95": "Si97 1.84, Cu87 1.87, Cu92 1.88, Cu83 1.92", "Si97": "H98 1.49, H100 1.50, H99 1.56, O95 1.84, N104 1.99", "N104": "C105 1.52, C102 1.52, Cu78 1.98, Si97 1.99"}, "bader_charges_e": {"Cu78": 0.53, "O95": -1.29, "Si97": 2.78, "N104": -1.25, "sum over the atoms from the gas": 0.19}, "gap_eV": {"r²SCAN+rVV10": 0.86, "HSE06-D3(BJ)": 1.96}, "dipole_e_Å": 0.32, "other_bonds_since_the_reactants": "Cu59–Cu80, Cu60–Cu79, Cu61–Cu90, Cu63–Cu83, Cu77–Cu81, Cu77–Cu89, Cu79–Cu88 and Cu80–Cu87 formed, and Cu64–Cu77, Cu77–Cu84, Cu77–Cu91, Cu78–Cu85, Cu79–Cu87 and Cu80–Cu88 parted"}, {"state": "intermediate 3", "is": "a minimum", "energy_eV": -0.72, "lengths_Å": {"Si97–O95": 1.73, "N104–Cu78": 1.99, "Si97–N104": 2.0}, "other_bonds_since_the_reactants": "Cu53–Cu80, Cu59–Cu80, Cu60–Cu79, Cu61–Cu90, Cu63–Cu83, Cu77–Cu81, Cu77–Cu89, Cu78–Cu86 and 3 more formed, and Cu64–Cu77, Cu77–Cu84, Cu77–Cu91, Cu78–Cu85, Cu79–Cu87, Cu80–Cu88 and Cu87–Cu92 parted"}, {"state": "saddle 3", "is": "a saddle", "energy_eV": -0.5, "lengths_Å": {"Si97–O95": 1.7, "N104–Cu78": 1.9, "Si97–N104": 2.94}, "angles_deg": {"N104–Si97–O95": 81, "Si97–N104–Cu78": 103}, "stiff_vibrations_per_cm": [1301, 1328, 1360, 2093, 2248, 2289, 2892, 2920], "bonded_neighbours_Å": {"Cu78": "N104 1.90, O70 1.91, Cu92 2.61, Cu83 2.62, Cu86 2.74", "O95": "Si97 1.70, Cu87 1.88, Cu92 1.91, Cu83 1.99", "Si97": "H100 1.47, H98 1.48, H99 1.50, O95 1.70", "N104": "C102 1.48, C105 1.49, Cu78 1.90"}, "bader_charges_e": {"Cu78": 0.49, "O95": -1.39, "Si97": 2.75, "N104": -1.09, "sum over the atoms from the gas": 0.31}, "gap_eV": {"r²SCAN+rVV10": 0.64, "HSE06-D3(BJ)": 1.52}, "dipole_e_Å": 0.24, "other_bonds_since_the_reactants": "Cu59–Cu80, Cu60–Cu79, Cu63–Cu83, Cu77–Cu81, Cu77–Cu89, Cu78–Cu86, Cu79–Cu88 and Cu80–Cu87 formed, and Cu64–Cu77, Cu77–Cu84, Cu77–Cu91, Cu78–Cu85, Cu79–Cu87 and Cu80–Cu88 parted"}, {"state": "the path's end", "is": "a minimum", "energy_eV": -0.61, "lengths_Å": {"Si97–O95": 1.68, "N104–Cu78": 1.85, "Si97–N104": 3.83}, "stiff_vibrations_per_cm": [1306, 1361, 2188, 2210, 2275, 2871, 2882], "bonded_neighbours_Å": {"Cu78": "N104 1.85, O70 1.89, Cu92 2.68, Cu86 2.70, Cu83 2.74, Cu82 2.80", "O95": "Si97 1.68, Cu83 1.90, Cu92 1.90, Cu87 1.96", "Si97": "H98 1.47, H100 1.48, H99 1.49, O95 1.68", "N104": "C102 1.46, C105 1.47, Cu78 1.85"}, "bader_charges_e": {"Cu78": 0.49, "O95": -1.4, "Si97": 2.74, "N104": -1.1, "sum over the atoms from the gas": 0.34}, "gap_eV": {"r²SCAN+rVV10": 0.32, "HSE06-D3(BJ)": 1.05}, "dipole_e_Å": 0.28, "other_bonds_since_the_reactants": "Cu59–Cu80, Cu60–Cu79, Cu67–Cu87, Cu77–Cu81, Cu77–Cu89, Cu78–Cu82, Cu78–Cu86, Cu79–Cu88 and 1 more formed, and Cu64–Cu77, Cu77–Cu84, Cu77–Cu91, Cu78–Cu85, Cu79–Cu87 and Cu80–Cu88 parted"}]}, "structures": {"about": "Positions in Å of the reacting groups and the atoms that hold them, with the vacuum along +z. The slab is periodic in its plane, so two bonded atoms may be printed a cell apart. The minima and saddles are r²SCAN+rVV10's.", "the path's start": "Cu63 7.27 4.64 11.42; O70 8.76 5.49 12.17; Cu78 8.21 4.90 13.89; Cu82 10.30 7.39 14.03; Cu83 7.02 2.68 13.86; Cu86 7.27 7.43 14.05; Cu87 4.12 2.30 13.92; Cu92 5.59 4.96 13.86; O95 5.47 3.30 14.56; Si97 6.13 3.65 18.26; H98 5.22 2.88 17.37; H99 5.31 4.38 19.25; H100 6.99 2.69 19.00; C101 6.87 7.14 18.40; C102 6.57 6.20 17.23; C103 5.07 6.19 16.92; N104 7.11 4.84 17.45; C105 8.32 4.54 16.74; C106 9.47 5.51 17.00; C107 8.78 3.10 16.90; H108 6.36 6.79 19.30; H109 7.94 7.20 18.60; H110 6.50 8.14 18.17; H111 7.08 6.58 16.34; H112 4.47 5.97 17.81; H113 4.83 5.44 16.16; H114 4.76 7.17 16.56; H115 8.07 4.65 15.59; H116 9.79 5.43 18.04; H117 9.20 6.54 16.79; H118 10.32 5.24 16.35; H119 8.01 2.38 16.61; H120 9.65 2.93 16.25; H121 9.09 2.91 17.93", "saddle 1": "Cu63 7.31 4.65 11.48; O70 8.77 5.48 12.30; Cu78 8.05 4.95 14.02; Cu82 10.32 7.40 14.00; Cu83 6.99 2.72 13.90; Cu86 7.24 7.44 14.02; Cu87 4.13 2.27 13.90; Cu92 5.51 4.99 13.86; O95 5.41 3.32 14.56; Si97 7.01 3.43 17.42; H98 7.14 2.29 16.49; H99 5.59 3.81 17.55; H100 7.47 2.96 18.76; C101 7.65 6.47 18.73; C102 7.42 6.18 17.25; C103 5.95 6.43 16.93; N104 7.89 4.83 16.84; C105 9.33 4.69 16.48; C106 10.29 5.73 17.05; C107 9.88 3.31 16.83; H108 7.08 5.77 19.34; H109 8.70 6.39 19.02; H110 7.31 7.48 18.97; H111 8.00 6.89 16.65; H112 5.29 5.99 17.67; H113 5.67 6.01 15.95; H114 5.76 7.51 16.91; H115 9.45 4.78 15.36; H116 10.44 5.59 18.12; H117 9.97 6.76 16.86; H118 11.26 5.60 16.56; H119 9.33 2.50 16.34; H120 10.92 3.23 16.51; H121 9.83 3.15 17.92", "saddle 2": "Cu63 7.32 4.69 11.57; O70 8.78 5.49 12.44; Cu78 8.16 5.21 14.21; Cu82 10.38 7.53 13.97; Cu83 7.23 2.88 13.53; Cu86 7.39 7.93 13.99; Cu87 4.39 2.68 13.94; Cu92 5.68 5.49 13.62; O95 5.81 3.80 14.42; Si97 6.25 3.35 16.15; H98 7.11 2.15 15.93; H99 4.82 2.73 16.13; H100 6.17 3.58 17.63; C101 7.58 5.88 18.41; C102 7.35 5.95 16.89; C103 5.90 6.34 16.67; N104 7.70 4.71 16.08; C105 9.02 4.07 16.48; C106 10.17 5.08 16.48; C107 9.07 3.22 17.76; H108 7.03 5.06 18.86; H109 8.63 5.79 18.68; H110 7.21 6.81 18.84; H111 7.99 6.76 16.51; H112 5.21 5.63 17.14; H113 5.64 6.42 15.61; H114 5.70 7.32 17.12; H115 9.22 3.36 15.66; H116 10.11 5.79 17.31; H117 10.18 5.66 15.55; H118 11.12 4.54 16.56; H119 8.26 2.50 17.82; H120 10.01 2.66 17.73; H121 9.07 3.81 18.67", "saddle 3": "Cu63 7.31 4.67 11.59; O70 8.77 5.47 12.42; Cu78 8.39 5.25 14.27; Cu82 10.38 7.47 14.04; Cu83 7.22 3.03 13.55; Cu86 7.43 7.80 14.03; Cu87 4.31 2.57 13.84; Cu92 5.81 5.28 13.84; O95 5.66 3.58 14.67; Si97 6.06 2.82 16.14; H98 7.35 2.11 16.04; H99 5.01 1.74 16.16; H100 5.85 3.63 17.35; C101 7.89 5.70 18.50; C102 7.82 6.01 17.00; C103 6.40 6.50 16.73; N104 8.17 4.87 16.12; C105 9.45 4.19 16.49; C106 10.64 5.14 16.66; C107 9.41 3.21 17.67; H108 7.31 4.81 18.76; H109 8.91 5.56 18.87; H110 7.46 6.54 19.05; H111 8.50 6.86 16.81; H112 5.66 5.76 17.03; H113 6.24 6.72 15.67; H114 6.21 7.42 17.28; H115 9.68 3.56 15.61; H116 10.54 5.76 17.55; H117 10.74 5.81 15.80; H118 11.57 4.56 16.75; H119 8.45 2.70 17.76; H120 10.18 2.45 17.51; H121 9.63 3.69 18.63", "the path's end": "Cu63 7.32 4.69 11.58; O70 8.78 5.51 12.35; Cu78 8.47 5.47 14.21; Cu82 10.32 7.56 14.11; Cu83 7.30 3.01 13.87; Cu86 7.46 7.96 14.03; Cu87 4.39 2.96 13.37; Cu92 5.81 5.40 13.86; O95 5.69 3.67 14.65; Si97 5.22 3.10 16.15; H98 6.31 3.24 17.14; H99 4.88 1.66 15.97; H100 4.02 3.86 16.57; C101 7.96 5.53 18.48; C102 8.00 6.11 17.05; C103 6.60 6.62 16.76; N104 8.45 5.16 16.03; C105 9.71 4.45 16.31; C106 10.84 5.31 16.88; C107 9.54 3.13 17.06; H108 7.29 4.66 18.52; H109 8.94 5.22 18.84; H110 7.59 6.29 19.16; H111 8.66 6.99 17.08; H112 5.87 5.80 16.73; H113 6.54 7.15 15.80; H114 6.28 7.33 17.53; H115 10.07 4.13 15.32; H116 10.67 5.62 17.91; H117 10.97 6.22 16.28; H118 11.78 4.75 16.85; H119 8.76 2.53 16.58; H120 10.48 2.57 17.02; H121 9.26 3.26 18.11"}, "notes_on_the_results": {"doubts": ["The path's start lies 0.52 eV above the adsorbed complex. No path up to it was converged, so a higher saddle may lie there. Or a much easier way may start from that complex.", "By the path's start, Cu60–Cu79, Cu77–Cu89 and Cu79–Cu88 formed too. The equation doesn't show that, and the energies include it.", "By intermediate 2, Cu64–Cu77 parted too. The equation doesn't show that, and the energies include it.", "By intermediate 3, Cu77–Cu81 formed too. The equation doesn't show that, and the energies include it.", "At saddle 3 none of the step's own bonds is clearly forming or breaking: each is either well beyond a bond's length or little changed by the unstable mode, in which H99 moves most. So it's either a very loose saddle or that of another motion on the way, such as a group's turning. Values that rest on it are this path's, and a better path may lie lower."]}, "run_times": ["search for the step's paths with the learned potential PET-MAD and D3(BJ) (121 atoms): 11,194 s on 16 vCPUs (AMD EPYC).", "first guesses at the step's saddles with the learned potential PET-MAD and D3(BJ) (121 atoms): 495 s on 16 vCPUs (AMD EPYC).", "searches for saddles and their ends with a learned potential, and not DFT, 3 runs (121 atoms): 26 to 874 s each on one shared H100.", "turning groups about their bonds, with no energies: 5 s on 4 vCPUs (Intel Xeon).", "relaxations with a learned potential, and not DFT, 2 runs (121 atoms): 35 to 79 s each on one shared H100.", "checks of the proposed structures with the learned potential PET-MAD and D3(BJ), 2 runs (121 atoms): 24 to 342 s each on 8 vCPUs (Intel Xeon).", "r²SCAN+rVV10 relaxation in VASP, with the learned potential PET-MAD choosing the steps, 13 runs (96 to 121 atoms): 651 to 8,020 s each on 32 vCPUs (AMD EPYC, Intel Xeon).", "r²SCAN+rVV10 single point in VASP, after a rough start in RPBE, 21 runs (96 to 121 atoms): 1,678 to 8,673 s each on 32 vCPUs (AMD EPYC, Intel Xeon).", "r²SCAN+rVV10 relaxation of a molecule in VASP, with the learned potential PET-MAD choosing the steps (25 atoms): 618 s on 8 vCPUs (Intel Xeon).", "r²SCAN+rVV10 single point of a molecule in VASP, after a rough start in RPBE (25 atoms): 354 s on 8 vCPUs (AMD EPYC).", "r²SCAN+rVV10 search for saddles and their ends in VASP, with the learned potential PET-MAD choosing the steps (121 atoms): 69,270 s on 32 vCPUs (Intel Xeon).", "search for the lowest product with the learned potential PET-MAD and D3(BJ) (121 atoms): 572 s on 16 vCPUs (Intel Xeon).", "rev-vdW-DF2 single point in VASP, after a rough start in RPBE, 8 runs (96 to 121 atoms): 894 to 3,988 s each on 16 vCPUs (AMD EPYC, Intel Xeon).", "RPBE single point in VASP, after a rough start in RPBE, 8 runs (96 to 121 atoms): 710 to 2,024 s each on 16 vCPUs (AMD EPYC, Intel Xeon).", "HSE06-D3(BJ) single point in VASP, after a rough start in RPBE, 8 runs (96 to 121 atoms): 4,533 to 23,692 s each on 32 vCPUs (AMD EPYC, Intel Xeon).", "rev-vdW-DF2 single point of a molecule in VASP, after a rough start in RPBE (25 atoms): 179 s on 8 vCPUs (AMD EPYC).", "RPBE single point of a molecule in VASP, after a rough start in RPBE (25 atoms): 101 s on 8 vCPUs (AMD EPYC).", "HSE06-D3(BJ) single point of a molecule in VASP, after a rough start in RPBE (25 atoms): 85 s on 8 vCPUs (AMD EPYC).", "r²SCAN+rVV10 force constants by finite differences in VASP, 7 runs (96 to 121 atoms): 5,767 to 22,399 s each on 32 vCPUs (AMD EPYC, Intel Xeon).", "r²SCAN+rVV10 force constants by finite differences in VASP (25 atoms): 5,791 s on 8 vCPUs (AMD EPYC)."]}